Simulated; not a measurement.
{"formula": "LiSrAl3N4", "space_group": "P-1", "property": "relaxed structure and ground state", "method": {"name": "r²SCAN+D3", "program": "dft", "in_general": "The crystal is relaxed with density functional theory in a plane-wave PAW code, using r²SCAN+D3, with spin. That is r²SCAN, a meta-GGA functional, with the D3(BJ) correction for dispersion forces. DFT starts from a learned potential's guess (PET-MAD or PET-OMat) where that lies near the starting structure, and from the starting structure too where the guess goes far. A few collinear magnetic orders are tried wherever a moment survives, and the relaxation keeps the starting symmetry unless such an order lowers it. All this is at 0 K, for perfectly ordered crystals, without zero-point energy, spin–orbit coupling or a Hubbard U. D3 adds an attraction between pairs of atoms, whose strength goes by their elements and their numbers of neighbours. It is used with Becke–Johnson damping and without its three-body term. D4 has one, but its pair terms differ too, since they depend on charges and have other fitted numbers. In the binding between layers, chains or molecules, that difference outweighed the triples in about half of 38 crystals that we compared. For some elements the pairs' strength can change abruptly with the number of neighbours, which put steps of up to 75 meV per atom in the energies of their measured crystals as we scaled the cells. Such steps turned up with Cr, Mn, Fe, Co, Ni, Ge, Mo, Tc, Ru, Pd, In, Sn, W, Re, Tl and Pb, though seldom with some of them."}, "structure": {"cell": {"a": 5.811, "b": 7.439, "c": 9.876, "alpha": 83.57, "beta": 76.81, "gamma": 79.57}, "sites": [["Li", "2i", 0.0322, 0.1751, 0.3873], ["Li", "2i", 0.2915, 0.3197, 0.855], ["Sr", "2i", 0.4771, 0.1157, 0.1282], ["Sr", "2i", 0.4962, 0.3661, 0.3725], ["Al", "2i", 0.0311, 0.9389, 0.1246], ["Al", "2i", 0.052, 0.4542, 0.6234], ["Al", "2i", 0.0623, 0.7031, 0.8672], ["Al", "2i", 0.3206, 0.0571, 0.6001], ["Al", "2i", 0.3252, 0.5596, 0.1019], ["Al", "2i", 0.3315, 0.7923, 0.3525], ["N", "2i", 0.116, 0.4163, 0.2206], ["N", "2i", 0.1274, 0.1451, 0.9952], ["N", "2i", 0.1504, 0.6331, 0.472], ["N", "2i", 0.1578, 0.9089, 0.7384], ["N", "2i", 0.3031, 0.791, 0.167], ["N", "2i", 0.3308, 0.2953, 0.6444], ["N", "2i", 0.3376, 0.0241, 0.4111], ["N", "2i", 0.3479, 0.568, 0.9075]], "relaxed_in": "r²SCAN+D3", "starting_structure": "a calculated one from the Materials Project", "before_relaxation": {"space_group": "P-1", "cell": {"a": 5.885, "b": 7.531, "c": 9.998, "alpha": 83.58, "beta": 76.82, "gamma": 79.55}, "sites": [["Li", "2i", 0.0327, 0.1745, 0.3875], ["Li", "2i", 0.2906, 0.3201, 0.8559], ["Sr", "2i", 0.4762, 0.1165, 0.1283], ["Sr", "2i", 0.4975, 0.3653, 0.3737], ["Al", "2i", 0.0309, 0.9382, 0.1246], ["Al", "2i", 0.052, 0.4543, 0.6234], ["Al", "2i", 0.0642, 0.7037, 0.867], ["Al", "2i", 0.3211, 0.0572, 0.6], ["Al", "2i", 0.3244, 0.559, 0.1023], ["Al", "2i", 0.3319, 0.7915, 0.3521], ["N", "2i", 0.1137, 0.4163, 0.2202], ["N", "2i", 0.1263, 0.1449, 0.9961], ["N", "2i", 0.1512, 0.6319, 0.4711], ["N", "2i", 0.1591, 0.9097, 0.7389], ["N", "2i", 0.302, 0.7906, 0.1673], ["N", "2i", 0.3308, 0.2953, 0.644], ["N", "2i", 0.338, 0.0226, 0.4116], ["N", "2i", 0.3492, 0.5691, 0.9077]]}}, "values": {"volume_Å3_per_atom": 11.32, "density_g_per_cm3": 3.77, "formation_energy_eV_per_atom": -1.426, "band_gap_eV": 3.46, "least_direct_gap_eV": 3.67, "magnetic_order": "none"}, "notes_on_the_results": {"notes": ["Relaxed LiSrAl₃N₄: space group P-1, 36 atoms in the primitive cell, 11.32 Å³ per atom, 3.77 g/cm³", "Neighbours: Li1 has 4 N (3 at 1.97 to 2.08 and 1 at 2.34 Å) [LiN₄, with angles of 89 to 121°]. Li2 has 4 N (1 at 1.99, 2 at 2.07 and 1 at 2.32 Å) [LiN₄, with angles of 89 to 122°]. Sr1 and Sr2 have 8 N at 2.63 to 2.96 Å [SrN₈ cube; more N from 3.53 Å]. Al1 and Al4 have 4 N at 1.85 to 1.96 Å and 2 Al at 2.61 to 2.63 Å [AlN₄, with angles of 93 to 120°]. Al2, Al3, Al5 and Al6 have 4 N at 1.86 to 1.96 Å and 1 Al at 2.62 to 2.63 Å [AlN₄, with angles of 93 to 119°]. N1 and N5 have 3 Al at 1.86 to 1.89 Å, 1 Li at 2.32 to 2.34 Å and 2 Sr at 2.74 to 2.96 Å. N2, N3, N4, N6, N7 and N8 have 3 Al at 1.85 to 1.96 Å, 1 Li at 1.97 to 2.08 Å and 2 Sr at 2.63 to 2.86 Å. The shortest Li–Al distance is 2.68 Å, Sr–Al 3.08 Å, Sr–Sr 3.15 Å, Li–Sr 3.20 Å and Li–Li 3.25 Å.", "Formation energy: −1.426 eV per atom, from bcc Li (space group Im-3m), fcc Sr (space group Fm-3m, ferromagnetic in r²SCAN+D3, unlike the real metal; the moments lower it by about 8 meV per atom), fcc Al (space group Fm-3m) and N₂ molecules.", "Magnetism: no moments survive from a start with parallel spins.", "Band gap (r²SCAN+D3): 3.46 eV, indirect, from a point near k = (0.13, 0.32, 0.5) to the zone-boundary point k = (0.5, 0.5, 0.5). The least direct gap is 3.67 eV, at a point near k = (0.23, 0.4, 0.54). Here k is in the reciprocal axes of the conventional cell."]}, "run_times": {"this_calculation": ["The learned potential PET-MAD, first guess at the structure, which DFT may not use (36 atoms): 16 s on 4 vCPUs (AMD EPYC).", "r²SCAN+D3 single point, 2 runs (36 atoms): 13 s (108 k-points) and 19 s (24 k-points, spin-polarised) on 16 vCPUs.", "r²SCAN+D3 relaxation (36 atoms, 24 k-points, 6 steps): 16 s on 16 vCPUs (AMD EPYC).", "r²SCAN+D3 single point with band energies, 3 runs (36 atoms, 30 k-points): from 11 s (bands at 66 k-points) to 18 s (bands at 30 k-points) on 16 vCPUs (AMD EPYC), summing to 44 s.", "s-dftd3, D3 dispersion energies at several volumes (36 atoms): 1 s on 4 vCPUs (AMD EPYC).", "Together these used 26 vCPU-minutes."]}}